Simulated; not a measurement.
{"property": "charge levels of a point defect", "host": "bixbyite In₂O₃", "formula": "In2O3", "space_group": "Ia-3", "defect": "Ge on a site of In", "symbol": "Ge_In", "method": "The defects' values and the gaps are calculated by DFT, and not measured. The main ones are the hybrid HSE06's, with PBE0's and r²SCAN's beside them where those were obtained. The program is the DFT code, a plane-wave PAW code, at 420 eV, with one mean-value k-point in each supercell. In every functional the cell is held at r²SCAN's lattice, and the host's sites and the distances between them are r²SCAN's. At each charge r²SCAN relaxed many starts in the small cell (sites, bonds made or broken, spins and random moves), and the best of those in the main cell. HSE06 then relaxed the best few at the charges that might be stable, with further starts where a carrier might settle on one atom. PBE0, whose gap is wider, relaxed HSE06's lowest states again. Charged cells have Kumagai and Oba's correction (Phys. Rev. B 89, 195205), by our own code, with the static permittivity. Band edges are the perfect crystal's in the same functional, a hybrid's from a coarse mesh plus r²SCAN's change to a fine one, and they aren't shifted to the measured gap. As a check of the size, r²SCAN's lowest structures were relaxed again in the large cell. There is no spin–orbit coupling, dispersion term or vibrational energy. Each run's spin is collinear and fixed. Open shells with no net spin were tried only on dangling bonds in a covalent crystal, or where some moments had turned over by themselves. Holes on separate anions were mostly tried only with parallel spins, so their net spin is undecided.", "known_error": "Against 60 measured levels of pairs, most of them in Si and none a deep one in an oxide, this method's HSE06 missed by 0.09 eV on average and by at most 0.42, so close levels or spins may be in the wrong order, and 14 of the 60 came out metastable or at or beyond a band's edge. Against 18 measured binding energies HSE06 missed by 0.21 eV on average and by at most 0.74, nearly always binding too strongly. Other functionals' values weren't checked against measurements. Levels in wide-gap oxides and nitrides are probably less sure, since they move with the share of exact exchange. The large cell moved about 95% of r²SCAN's levels and bindings by 0.09 eV or less, though it tends to move a layered host's further. Searching 61 defects again, with three times the random moves, found a lower state in HSE06 for 5 of them, by 0.2 to 0.5 eV, and at 7 of 183 stable charges.", "definitions": "Each charge has the lowest sites, shape and spin that were found for it, so a level may join states on unlike sites. Levels are thermodynamic. Stable charges, structures and unlabelled values are HSE06's. A level at or just beyond an edge is of a localised state, and may lie inside the real gap, above all where HSE06's is too narrow. Another functional's values are for the same charges, from its own valence band, and may lie outside its own gap. They're left out where no such state was obtained in it, or its lowest isn't counted. A state isn't counted if a carrier has over 30% of its weight spread on the far half of the atoms, so shallow, hydrogen-like levels are missing, and such a donor or acceptor shows as charged across the gap. Nor is one in which the host breaks down at an extreme charge, by joining its anions with more holes than the parts bring or by further atoms leaving their sites, though most that have a milder charge's shape do count, as do most pairs with v_O at +2. Such states weren't searched in full. A state's energy is its cell's less the perfect cell's, with its electrons exchanged at the valence band's top and no reservoir for its atoms. Its nearest atoms are in Å from its middle. An atom's moment is the spin in its share of the cell, which can be a neighbour's dangling bond's. A small v is a vacancy.", "band_gap_eV": {"HSE06": 2.6, "PBE0": 3.3, "r2SCAN": 1.66}, "stable_charges_in_HSE06": [1], "charge_transition_levels": [], "states": [{"method": "HSE06", "charge": 1, "stable_for_fermi_levels_eV": [0.0, 2.6], "net_spin_μB": 0, "structure": "One Ge lies on a 6-fold site of In, with 6 O at 1.95 Å.", "energy_eV": {"HSE06": 1303.653}, "of_which_Kumagai_Oba_correction_eV": 0.093, "nearest_atoms": ["Ge 0.00 0.00 0.00", "O 1.25 -0.79 -1.27", "O 0.79 -1.27 1.25", "O 1.27 1.25 0.79", "O -1.27 -1.25 -0.79", "O -0.79 1.27 -1.25", "O -1.25 0.79 1.27"], "next_state_found": {"method": "HSE06", "higher_by_eV": {"HSE06": 0.22}, "net_spin_μB": 0, "structure": "One Ge lies on a 6-fold site of In, with 6 O at 1.91 to 2.07 Å."}}], "search": {"charges_tried": [-1, 0, 1], "r2SCAN_relaxations_in_the_small_cell": 120, "r2SCAN_relaxations_in_the_main_cell": 4, "HSE06_relaxations": 2}, "host_crystal": {"lattice": "relaxed in r²SCAN", "primitive_cell_Å": ["5.0785 5.0785 5.0785", "5.0785 -5.0785 -5.0785", "-5.0785 5.0785 -5.0785"], "atoms_Å": ["In 0.0000 0.0000 0.0000", "In 0.0000 5.0785 0.0000", "In 0.0000 0.0000 -5.0785", "In 5.0785 0.0000 0.0000", "In -2.1945 5.0785 -2.5393", "In 7.2731 0.0000 -2.5393", "In 2.1945 0.0000 -2.5393", "In 2.8840 5.0785 -2.5393", "In 2.5393 2.8840 0.0000", "In 2.5393 2.1945 -5.0785", "In 7.6178 2.1945 0.0000", "In -2.5393 2.8840 -5.0785", "In 0.0000 2.5393 -7.2731", "In 5.0785 2.5393 2.1945", "In 5.0785 2.5393 -2.8840", "In 0.0000 2.5393 -2.1945", "O 0.9685 1.4232 -3.7361", "O 4.1100 3.6553 -1.3424", "O -0.9685 3.6553 -3.7361", "O 6.0471 1.4232 -1.3424", "O 0.9685 8.7339 -1.3424", "O 4.1100 -3.6553 -3.7361", "O -0.9685 6.5017 -1.3424", "O 6.0471 -1.4232 -3.7361", "O 1.3424 6.0471 -3.6553", "O 3.7361 -0.9685 -1.4232", "O 1.3424 4.1100 -1.4232", "O 3.7361 0.9685 -3.6553", "O 3.7361 6.0471 3.6553", "O 1.3424 -0.9685 -8.7339", "O 3.7361 4.1100 1.4232", "O 1.3424 0.9685 -6.5017", "O 1.4232 6.4210 0.9685", "O 3.6553 -1.3424 -6.0471", "O 3.6553 6.4210 -0.9685", "O 1.4232 -1.3424 -4.1100", "O 3.6553 3.7361 -4.1100", "O 1.4232 1.3424 -0.9685", "O 1.4232 3.7361 -6.0471", "O 3.6553 1.3424 0.9685"], "static_permittivity_in_r2SCAN_xx_yy_zz": [10.5, 10.5, 10.5], "supercells": {"small": {"atoms": 80, "nearest_image_Å": 10.2}, "main": {"atoms": 160, "nearest_image_Å": 14.4, "matrix": [[-1, 1, 0], [-1, -1, -2], [-1, -2, -1]], "k_point": [-0.02, 0.52, -0.25]}, "large": {"atoms": 320, "nearest_image_Å": 17.6}}}, "notes_on_the_results": {"notes_with_values_in_HSE06_unless_they_name_another_method": ["In HSE06 the host traps a hole by itself, 0.11 eV from the band's edge, so a further one that a defect holds no more than 0.05 eV deeper isn't counted."]}, "run_times": ["search of many r²SCAN relaxations, four at a time, in the small cell, 3 runs (80 atoms): 515 to 1,023 s each on 16 vCPUs (AMD EPYC).", "r²SCAN relaxation, in the main cell, 5 runs: 64 to 159 s each on 8 vCPUs (AMD EPYC).", "HSE06 band edges, in the primitive cell (40 atoms): 15 s on 32 vCPUs (AMD EPYC).", "r²SCAN band edges, in the primitive cell, 2 runs (40 atoms): 7 to 12 s each on 32 vCPUs (AMD EPYC).", "HSE06 relaxation, in the main cell, 3 runs: 6 to 7 s each on one H100.", "r²SCAN relaxation, in the large cell: 54 s on 32 vCPUs (AMD EPYC).", "r²SCAN relaxation, in the large cell: 6 s on one H100.", "PBE0 relaxation, in the main cell, 2 runs: 6 to 7 s each on one H100.", "PBE0 band edges, in the primitive cell (40 atoms): 12 s on 32 vCPUs (AMD EPYC)."]}